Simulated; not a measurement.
{"series": "A molecule breaks one of a surface atom's bonds (the etchant: HF; the surface: β-Si₃N₄(0001) with 6.0 NH₂ and 6.0 NH per nm²; the site: 1; the bond: to *N (a back bond); the atom's end groups: F₂; the atom's bonds to the solid: 2; the earlier steps: 1 × HF)", "what_changes": "the proton's relay", "about": "These values are gathered from the members' own records, and the series may have further members that aren't given here. A pair of members is compared in the methods that have both. The methods disagree on it if two put it in opposite orders, each by more than any stated margin, and it's otherwise too close to tell if one is within that margin. Signs are counted likewise. A percentage is null where the mean size is within the margin. Agreement between methods doesn't show that they're right.", "quantities": [{"quantity": "the barrier from the lowest earlier minimum on the surface to the saddle, in eV", "methods_and_checks": [{"for": ["HF", "H₂O", "NH₃", "none"], "about": "Plane-wave PAW DFT on slabs in the DFT code, with no zero-point terms. A learned potential proposed the structures, r²SCAN+rVV10 converged them, and any other method is a single point on those. Where 17 saddles from the same search were set against experiments, mostly for small molecules on silicon and metals, r²SCAN+rVV10's energy from the gas was off by 0.38 eV on average (70% of their mean size), and too low in 16. Against seven measured activation energies of eliminations from silanes, halodisilanes and germanes in the gas, r²SCAN+rVV10 with zero-point terms was off by 0.18 eV on average (8%), and missed our mark on the changes between like reactions (0.28 eV off, or about 100% of their mean size). On those molecules ωB97M-V (7%) and CCSD(T) (5%) met our marks. The highest step of one atom's removal didn't predict the measured activation energies of eight whole etches of Si and SiO₂, and missed our mark. Three of those, all by halogens or their atoms, had a stage for which no path to a stable product was found, and the other five were off by 0.8 eV on average (about 80%). RPBE has no dispersion term, so can put a state that dispersion binds, as it does a large adsorbed molecule, far too high. The methods' agreement is therefore also counted without it."}, {"for": ["a group of the surface"], "about": "Plane-wave PAW DFT on slabs in the DFT code, with no zero-point terms. A learned potential proposed the structures, r²SCAN+rVV10 converged them, and any other method is a single point on those. Where 17 saddles from the same search were set against experiments, mostly for small molecules on silicon and metals, r²SCAN+rVV10's energy from the gas was off by 0.38 eV on average (70% of their mean size), and too low in 16. Against seven measured activation energies of eliminations from silanes, halodisilanes and germanes in the gas, r²SCAN+rVV10 with zero-point terms was off by 0.18 eV on average (8%), and missed our mark on the changes between like reactions (0.28 eV off, or about 100% of their mean size). On those molecules ωB97M-V (7%) and CCSD(T) (5%) met our marks. The highest step of one atom's removal didn't predict the measured activation energies of eight whole etches of Si and SiO₂, and missed our mark. Three of those, all by halogens or their atoms, had a stage for which no path to a stable product was found, and the other five were off by 0.8 eV on average (about 80%). RPBE has no dispersion term, so can put a state that dispersion binds, as it does a large adsorbed molecule, far too high. The methods' agreement is therefore also counted without it. A value “on a cluster” is a hybrid's on the slab, corrected to the named method on a cluster that is cut from it, and so isn't independent of that hybrid's."}]}, {"quantity": "the largest rise on the whole way from the reactants to the products, any desorption included, in eV", "methods_and_checks": [{"for": ["HF", "H₂O", "NH₃", "none"], "about": "Plane-wave PAW DFT on slabs in the DFT code, with no zero-point terms. A learned potential proposed the structures, r²SCAN+rVV10 converged them, and any other method is a single point on those. Where 17 saddles from the same search were set against experiments, mostly for small molecules on silicon and metals, r²SCAN+rVV10's energy from the gas was off by 0.38 eV on average (70% of their mean size), and too low in 16. Against seven measured activation energies of eliminations from silanes, halodisilanes and germanes in the gas, r²SCAN+rVV10 with zero-point terms was off by 0.18 eV on average (8%), and missed our mark on the changes between like reactions (0.28 eV off, or about 100% of their mean size). On those molecules ωB97M-V (7%) and CCSD(T) (5%) met our marks. The highest step of one atom's removal didn't predict the measured activation energies of eight whole etches of Si and SiO₂, and missed our mark. Three of those, all by halogens or their atoms, had a stage for which no path to a stable product was found, and the other five were off by 0.8 eV on average (about 80%). RPBE has no dispersion term, so can put a state that dispersion binds, as it does a large adsorbed molecule, far too high. The methods' agreement is therefore also counted without it."}, {"for": ["a group of the surface"], "about": "Plane-wave PAW DFT on slabs in the DFT code, with no zero-point terms. A learned potential proposed the structures, r²SCAN+rVV10 converged them, and any other method is a single point on those. Where 17 saddles from the same search were set against experiments, mostly for small molecules on silicon and metals, r²SCAN+rVV10's energy from the gas was off by 0.38 eV on average (70% of their mean size), and too low in 16. Against seven measured activation energies of eliminations from silanes, halodisilanes and germanes in the gas, r²SCAN+rVV10 with zero-point terms was off by 0.18 eV on average (8%), and missed our mark on the changes between like reactions (0.28 eV off, or about 100% of their mean size). On those molecules ωB97M-V (7%) and CCSD(T) (5%) met our marks. The highest step of one atom's removal didn't predict the measured activation energies of eight whole etches of Si and SiO₂, and missed our mark. Three of those, all by halogens or their atoms, had a stage for which no path to a stable product was found, and the other five were off by 0.8 eV on average (about 80%). RPBE has no dispersion term, so can put a state that dispersion binds, as it does a large adsorbed molecule, far too high. The methods' agreement is therefore also counted without it. A value “on a cluster” is a hybrid's on the slab, corrected to the named method on a cluster that is cut from it, and so isn't independent of that hybrid's."}]}, {"quantity": "the saddle's energy from the gas, in eV", "methods_and_checks": [{"for": ["HF", "H₂O", "NH₃", "none"], "about": "Plane-wave PAW DFT on slabs in the DFT code, with no zero-point terms. A learned potential proposed the structures, r²SCAN+rVV10 converged them, and any other method is a single point on those. Where 17 saddles from the same search were set against experiments, mostly for small molecules on silicon and metals, r²SCAN+rVV10's energy from the gas was off by 0.38 eV on average (70% of their mean size), and too low in 16. Against seven measured activation energies of eliminations from silanes, halodisilanes and germanes in the gas, r²SCAN+rVV10 with zero-point terms was off by 0.18 eV on average (8%), and missed our mark on the changes between like reactions (0.28 eV off, or about 100% of their mean size). On those molecules ωB97M-V (7%) and CCSD(T) (5%) met our marks. The highest step of one atom's removal didn't predict the measured activation energies of eight whole etches of Si and SiO₂, and missed our mark. Three of those, all by halogens or their atoms, had a stage for which no path to a stable product was found, and the other five were off by 0.8 eV on average (about 80%). RPBE has no dispersion term, so can put a state that dispersion binds, as it does a large adsorbed molecule, far too high. The methods' agreement is therefore also counted without it."}, {"for": ["a group of the surface"], "about": "Plane-wave PAW DFT on slabs in the DFT code, with no zero-point terms. A learned potential proposed the structures, r²SCAN+rVV10 converged them, and any other method is a single point on those. Where 17 saddles from the same search were set against experiments, mostly for small molecules on silicon and metals, r²SCAN+rVV10's energy from the gas was off by 0.38 eV on average (70% of their mean size), and too low in 16. Against seven measured activation energies of eliminations from silanes, halodisilanes and germanes in the gas, r²SCAN+rVV10 with zero-point terms was off by 0.18 eV on average (8%), and missed our mark on the changes between like reactions (0.28 eV off, or about 100% of their mean size). On those molecules ωB97M-V (7%) and CCSD(T) (5%) met our marks. The highest step of one atom's removal didn't predict the measured activation energies of eight whole etches of Si and SiO₂, and missed our mark. Three of those, all by halogens or their atoms, had a stage for which no path to a stable product was found, and the other five were off by 0.8 eV on average (about 80%). RPBE has no dispersion term, so can put a state that dispersion binds, as it does a large adsorbed molecule, far too high. The methods' agreement is therefore also counted without it. A value “on a cluster” is a hybrid's on the slab, corrected to the named method on a cluster that is cut from it, and so isn't independent of that hybrid's."}]}, {"quantity": "the adsorption energy, in eV", "methods_and_checks": [{"for": ["HF", "H₂O", "NH₃", "none"], "about": "Plane-wave PAW DFT on slabs in the DFT code, with no zero-point terms. A learned potential proposed the structures, r²SCAN+rVV10 converged them, and any other method is a single point on those. Where 17 saddles from the same search were set against experiments, mostly for small molecules on silicon and metals, r²SCAN+rVV10's energy from the gas was off by 0.38 eV on average (70% of their mean size), and too low in 16. Against seven measured activation energies of eliminations from silanes, halodisilanes and germanes in the gas, r²SCAN+rVV10 with zero-point terms was off by 0.18 eV on average (8%), and missed our mark on the changes between like reactions (0.28 eV off, or about 100% of their mean size). On those molecules ωB97M-V (7%) and CCSD(T) (5%) met our marks. The highest step of one atom's removal didn't predict the measured activation energies of eight whole etches of Si and SiO₂, and missed our mark. Three of those, all by halogens or their atoms, had a stage for which no path to a stable product was found, and the other five were off by 0.8 eV on average (about 80%). RPBE has no dispersion term, so can put a state that dispersion binds, as it does a large adsorbed molecule, far too high. The methods' agreement is therefore also counted without it."}, {"for": ["a group of the surface"], "about": "Plane-wave PAW DFT on slabs in the DFT code, with no zero-point terms. A learned potential proposed the structures, r²SCAN+rVV10 converged them, and any other method is a single point on those. Where 17 saddles from the same search were set against experiments, mostly for small molecules on silicon and metals, r²SCAN+rVV10's energy from the gas was off by 0.38 eV on average (70% of their mean size), and too low in 16. Against seven measured activation energies of eliminations from silanes, halodisilanes and germanes in the gas, r²SCAN+rVV10 with zero-point terms was off by 0.18 eV on average (8%), and missed our mark on the changes between like reactions (0.28 eV off, or about 100% of their mean size). On those molecules ωB97M-V (7%) and CCSD(T) (5%) met our marks. The highest step of one atom's removal didn't predict the measured activation energies of eight whole etches of Si and SiO₂, and missed our mark. Three of those, all by halogens or their atoms, had a stage for which no path to a stable product was found, and the other five were off by 0.8 eV on average (about 80%). RPBE has no dispersion term, so can put a state that dispersion binds, as it does a large adsorbed molecule, far too high. The methods' agreement is therefore also counted without it. A value “on a cluster” is a hybrid's on the slab, corrected to the named method on a cluster that is cut from it, and so isn't independent of that hybrid's."}], "members": [{"member": "HF", "note": "Its own record lists a doubt. Its path starts with one bond already parted, for which no saddle was located. In its adsorbed complex a proton is shared or has passed to a base.", "r²SCAN+rVV10": -1.71, "HSE06-D3(BJ)": -1.56, "rev-vdW-DF2": -1.62, "RPBE": -1.0, "ωB97M-V": -1.45}, {"member": "H₂O", "note": "Its own record lists a doubt. In its adsorbed complex a proton is shared or has passed to a base.", "r²SCAN+rVV10": -1.44, "HSE06-D3(BJ)": -1.26, "rev-vdW-DF2": -1.34, "RPBE": -0.55, "ωB97M-V": -1.23}, {"member": "NH₃", "note": "Its own record lists a doubt.", "r²SCAN+rVV10": -1.44, "HSE06-D3(BJ)": -1.35, "rev-vdW-DF2": -1.36, "RPBE": -0.8, "ωB97M-V": -1.3}, {"member": "a group of the surface", "note": "Its own record lists a doubt.", "r²SCAN+rVV10": -0.89, "CCSD(T) on a cluster": -0.72, "HSE06-D3(BJ)": -0.83, "rev-vdW-DF2": -0.85, "RPBE": -0.55, "ωB97M-V": -0.75}, {"member": "none", "note": "Its own record lists a doubt.", "r²SCAN+rVV10": -0.89, "HSE06-D3(BJ)": -0.83, "rev-vdW-DF2": -0.85, "RPBE": -0.55, "ωB97M-V": -0.75}], "agreement": {"margin": 0.03, "all methods but RPBE and CCSD(T) on a cluster": {"on_each_member's_sign": {"agree": 5, "disagree": 0}, "on_each_pair's_order": {"agree": 8, "disagree": 0, "too_close_to_tell": 2}}, "all methods": {"on_each_member's_sign": {"agree": 5, "disagree": 0}, "on_each_pair's_order": {"agree": 6, "disagree": 0, "too_close_to_tell": 4}}, "HSE06-D3(BJ) against r²SCAN+rVV10": {"on_each_member's_sign": {"agree": 5, "disagree": 0}, "on_each_pair's_order": {"agree": 8, "disagree": 0, "too_close_to_tell": 2}, "mean_difference": 0.108, "mean_absolute_difference_as_percent_of_the_mean_size": 8.5, "mean_absolute_difference_in_changes_between_members_as_percent_of_their_mean_size": 15.1}, "rev-vdW-DF2 against r²SCAN+rVV10": {"on_each_member's_sign": {"agree": 5, "disagree": 0}, "on_each_pair's_order": {"agree": 8, "disagree": 0, "too_close_to_tell": 2}, "mean_difference": 0.07, "mean_absolute_difference_as_percent_of_the_mean_size": 5.5, "mean_absolute_difference_in_changes_between_members_as_percent_of_their_mean_size": 7.8}, "ωB97M-V against r²SCAN+rVV10": {"on_each_member's_sign": {"agree": 5, "disagree": 0}, "on_each_pair's_order": {"agree": 8, "disagree": 0, "too_close_to_tell": 2}, "mean_difference": 0.178, "mean_absolute_difference_as_percent_of_the_mean_size": 14.0, "mean_absolute_difference_in_changes_between_members_as_percent_of_their_mean_size": 14.2}, "RPBE against r²SCAN+rVV10": {"on_each_member's_sign": {"agree": 5, "disagree": 0}, "on_each_pair's_order": {"agree": 6, "disagree": 0, "too_close_to_tell": 4}, "mean_difference": 0.584, "mean_absolute_difference_as_percent_of_the_mean_size": 45.8, "mean_absolute_difference_in_changes_between_members_as_percent_of_their_mean_size": 67.1}}}, {"quantity": "the reaction energy, in eV", "methods_and_checks": [{"for": ["HF", "H₂O", "NH₃", "none"], "about": "Plane-wave PAW DFT on slabs in the DFT code, with no zero-point terms. A learned potential proposed the structures, r²SCAN+rVV10 converged them, and any other method is a single point on those. Where 17 saddles from the same search were set against experiments, mostly for small molecules on silicon and metals, r²SCAN+rVV10's energy from the gas was off by 0.38 eV on average (70% of their mean size), and too low in 16. Against seven measured activation energies of eliminations from silanes, halodisilanes and germanes in the gas, r²SCAN+rVV10 with zero-point terms was off by 0.18 eV on average (8%), and missed our mark on the changes between like reactions (0.28 eV off, or about 100% of their mean size). On those molecules ωB97M-V (7%) and CCSD(T) (5%) met our marks. The highest step of one atom's removal didn't predict the measured activation energies of eight whole etches of Si and SiO₂, and missed our mark. Three of those, all by halogens or their atoms, had a stage for which no path to a stable product was found, and the other five were off by 0.8 eV on average (about 80%). RPBE has no dispersion term, so can put a state that dispersion binds, as it does a large adsorbed molecule, far too high. The methods' agreement is therefore also counted without it. A relay comes back unchanged, so it can't change this energy. Any differences here only show which forms of the surface and the product each case's search found."}, {"for": ["a group of the surface"], "about": "Plane-wave PAW DFT on slabs in the DFT code, with no zero-point terms. A learned potential proposed the structures, r²SCAN+rVV10 converged them, and any other method is a single point on those. Where 17 saddles from the same search were set against experiments, mostly for small molecules on silicon and metals, r²SCAN+rVV10's energy from the gas was off by 0.38 eV on average (70% of their mean size), and too low in 16. Against seven measured activation energies of eliminations from silanes, halodisilanes and germanes in the gas, r²SCAN+rVV10 with zero-point terms was off by 0.18 eV on average (8%), and missed our mark on the changes between like reactions (0.28 eV off, or about 100% of their mean size). On those molecules ωB97M-V (7%) and CCSD(T) (5%) met our marks. The highest step of one atom's removal didn't predict the measured activation energies of eight whole etches of Si and SiO₂, and missed our mark. Three of those, all by halogens or their atoms, had a stage for which no path to a stable product was found, and the other five were off by 0.8 eV on average (about 80%). RPBE has no dispersion term, so can put a state that dispersion binds, as it does a large adsorbed molecule, far too high. The methods' agreement is therefore also counted without it. A value “on a cluster” is a hybrid's on the slab, corrected to the named method on a cluster that is cut from it, and so isn't independent of that hybrid's. A relay comes back unchanged, so it can't change this energy. Any differences here only show which forms of the surface and the product each case's search found."}], "members": [{"member": "HF", "note": "Its own record lists a doubt. In its adsorbed complex a proton is shared or has passed to a base. It's to the lowest product found, which is at another bond or site than the path. The path's own is -0.74 eV in r²SCAN+rVV10. The lowest product also has Si85–N148 formed, and Si85–N99 parted, which its energy includes.", "r²SCAN+rVV10": -1.63, "HSE06-D3(BJ)": -1.41, "rev-vdW-DF2": -1.46, "RPBE": -1.49, "ωB97M-V": -1.59}, {"member": "H₂O", "note": "Its own record lists a doubt. In its adsorbed complex a proton is shared or has passed to a base. It's to the lowest product found, which is at another bond or site than the path. The path's own is -0.74 eV in r²SCAN+rVV10. The lowest product also has Si85–N148 formed, and Si85–N99 parted, which its energy includes.", "r²SCAN+rVV10": -1.63, "HSE06-D3(BJ)": -1.41, "rev-vdW-DF2": -1.47, "RPBE": -1.49, "ωB97M-V": -1.59}, {"member": "NH₃", "note": "Its own record lists a doubt. It's to the lowest product found, which is at another bond or site than the path. The path's own is -0.74 eV in r²SCAN+rVV10. The lowest product also has Si85–N148 formed, and Si85–N99 parted, which its energy includes.", "r²SCAN+rVV10": -1.63, "HSE06-D3(BJ)": -1.41, "rev-vdW-DF2": -1.47, "RPBE": -1.49, "ωB97M-V": -1.59}, {"member": "a group of the surface", "note": "Its own record lists a doubt. It's to the lowest product found. The path's own is -1.04 eV in r²SCAN+rVV10. The lowest product also has Si85–N148 formed, which its energy includes.", "r²SCAN+rVV10": -1.63, "CCSD(T) on a cluster": -1.59, "HSE06-D3(BJ)": -1.41, "rev-vdW-DF2": -1.46, "RPBE": -1.49, "ωB97M-V": -1.59}, {"member": "none", "note": "Its own record lists a doubt. It's to the lowest product found. The path's own is -1.04 eV in r²SCAN+rVV10. The lowest product also has Si85–N148 formed, and Si85–N99 parted, which its energy includes.", "r²SCAN+rVV10": -1.63, "HSE06-D3(BJ)": -1.41, "rev-vdW-DF2": -1.46, "RPBE": -1.49, "ωB97M-V": -1.59}], "agreement": {"margin": 0.03, "all methods but RPBE and CCSD(T) on a cluster": {"on_each_member's_sign": {"agree": 5, "disagree": 0}, "on_each_pair's_order": {"agree": 0, "disagree": 0, "too_close_to_tell": 10}}, "all methods": {"on_each_member's_sign": {"agree": 5, "disagree": 0}, "on_each_pair's_order": {"agree": 0, "disagree": 0, "too_close_to_tell": 10}}, "HSE06-D3(BJ) against r²SCAN+rVV10": {"on_each_member's_sign": {"agree": 5, "disagree": 0}, "on_each_pair's_order": {"agree": 0, "disagree": 0, "too_close_to_tell": 10}, "mean_difference": 0.22, "mean_absolute_difference_as_percent_of_the_mean_size": 13.5, "mean_absolute_difference_in_changes_between_members_as_percent_of_their_mean_size": null}, "rev-vdW-DF2 against r²SCAN+rVV10": {"on_each_member's_sign": {"agree": 5, "disagree": 0}, "on_each_pair's_order": {"agree": 0, "disagree": 0, "too_close_to_tell": 10}, "mean_difference": 0.166, "mean_absolute_difference_as_percent_of_the_mean_size": 10.2, "mean_absolute_difference_in_changes_between_members_as_percent_of_their_mean_size": null}, "ωB97M-V against r²SCAN+rVV10": {"on_each_member's_sign": {"agree": 5, "disagree": 0}, "on_each_pair's_order": {"agree": 0, "disagree": 0, "too_close_to_tell": 10}, "mean_difference": 0.04, "mean_absolute_difference_as_percent_of_the_mean_size": 2.5, "mean_absolute_difference_in_changes_between_members_as_percent_of_their_mean_size": null}, "RPBE against r²SCAN+rVV10": {"on_each_member's_sign": {"agree": 5, "disagree": 0}, "on_each_pair's_order": {"agree": 0, "disagree": 0, "too_close_to_tell": 10}, "mean_difference": 0.14, "mean_absolute_difference_as_percent_of_the_mean_size": 8.6, "mean_absolute_difference_in_changes_between_members_as_percent_of_their_mean_size": null}}}]}